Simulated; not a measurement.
{"formula": "C14H16CoN6O4S2", "space_group": "P-1", "property": "effective masses", "method": {"name": "r²SCAN+rVV10 without spin–orbit coupling or phonons, as the bare bands' conductivity masses, averaged over each edge's carriers at 300 K", "program": "The DFT code and BoltzTraP2 26.3.1"}, "notes": ["A carrier's mass is the harmonic mean over directions.", "The distance to the next band is the least at one k-point, among the states within 0.1 eV of the edge.", "A density-of-states mass is that of one band with both spins which would hold as many carriers.", "The moments are held in their order, which a real crystal may have lost at 300 K. Another order, even of nearly the same energy, can halve or double a heavy mass.", "Values are capped at 50 mₑ. A heavier mass is only rough, and the interpolation's noise can make it far too light.", "Coordinates of k are in the reciprocal axes of the conventional cell.", "The remaining notes are on the crystal's structure and ground state.", "Without a U, the gap in r²SCAN+rVV10 of a compound with moments on an open d shell can be several times too narrow.", "r²SCAN+rVV10 can choose the wrong magnetic order, or give one to a crystal that really has none."], "caution": "Some of these results are doubtful; see the notes after them.", "values": {"electron_mass_mₑ": "over 50", "electron_masses_by_direction_mₑ": {"at 15° from a": "over 50", "at 10° from [1−1−1]": "over 50", "at 15° from [01−1]": "over 50"}, "electron_density_of_states_mass_mₑ": 13, "effective_density_of_conduction_states_at_300_K_per_cm3": 1.2e+21, "conduction_bottom_at": "zone-boundary point k = (0, 0.5, 0.5)", "distance_to_the_next_conduction_band_of_its_spin_eV": 0.49, "distance_to_the_conduction_bottom_of_the_other_spin_eV": 0.51, "hole_mass_mₑ": "over 50", "hole_masses_by_direction_mₑ": {"at 17° from [101]": 39, "at 25° from [1−1−1]": "over 50", "at 21° from b": "over 50"}, "hole_density_of_states_mass_mₑ": 12, "effective_density_of_valence_states_at_300_K_per_cm3": 1e+21, "valence_top_at": "Γ", "distance_to_the_next_valence_band_of_its_spin_eV": 0.07, "distance_to_the_valence_top_of_the_other_spin_eV": 0.42}, "structure": {"cell": {"a": 7.406, "b": 7.944, "c": 8.898, "alpha": 73.88, "beta": 70.25, "gamma": 65.64}, "sites": [["Co", "1a", 0, 0, 0], ["C", "2i", 0.0041, 0.2527, 0.3778], ["C", "2i", 0.0455, 0.1793, 0.2399], ["C", "2i", 0.1537, 0.3167, 0.4021], ["C", "2i", 0.1759, 0.7443, 0.5027], ["C", "2i", 0.2569, 0.8769, 0.6706], ["C", "2i", 0.31, 0.8076, 0.5284], ["C", "2i", 0.4337, 0.7656, 0.0701], ["O", "2i", 0.0521, 0.2401, 0.8587], ["O", "2i", 0.17, 0.3048, 0.5391], ["N", "2i", 0.081, 0.886, 0.7837], ["N", "2i", 0.2728, 0.3818, 0.2689], ["N", "2i", 0.2961, 0.8832, 0.0225], ["H", "2i", 0.0735, 0.2577, 0.7409], ["H", "2i", 0.1628, 0.2679, 0.8709], ["H", "2i", 0.188, 0.1657, 0.1469], ["H", "2i", 0.2096, 0.6923, 0.3923], ["H", "2i", 0.2473, 0.4122, 0.1578], ["H", "2i", 0.3566, 0.9277, 0.6966], ["H", "2i", 0.3805, 0.4232, 0.2782], ["H", "2i", 0.4549, 0.8015, 0.4408], ["S", "2i", 0.3769, 0.4019, 0.8642]], "relaxed_in": "r²SCAN+rVV10", "starting_structure": "a measured one from the Crystallography Open Database"}, "ground_state": {"method": "r²SCAN+rVV10", "program": "dft", "energy_above_hull_meV_per_atom": 189, "magnetic_order": "ferromagnetic", "kind_of_order_is_decided_in_this_method": false}, "notes_on_the_results": {"notes": ["Electrons, whose edge lies at the zone-boundary point k = (0, 0.5, 0.5): 77 mₑ at 15° from a, 200 at 10° from [1−1−1] and 310 at 15° from [01−1], with a harmonic mean of 140. Their density-of-states mass, that of one band with both spins which would hold as many carriers as all their valleys do, is 13.2 mₑ. At the edge's own wavevector, the next band of its spin lies 0.55 eV higher. Among the states within 0.1 eV of the edge, that vertical distance falls to about 0.49 eV. The other spin's edge lies about 0.51 eV higher.", "Holes, whose edge lies at Γ: 39.1 mₑ at 17° from [101], 60 at 25° from [1−1−1] and 180 at 21° from b, with a harmonic mean of 63. Their density-of-states mass, that of one band with both spins which would hold as many carriers as all their valleys do, is 12.1 mₑ. At the edge's own wavevector, the next band of its spin lies 0.11 eV lower. Among the states within 0.1 eV of the edge, that vertical distance falls to about 0.07 eV. The other spin's edge lies about 0.42 eV lower.", "HSE06 puts the conduction bottom at zone-boundary point k = (0, 0.5, 0), so the electrons' masses may differ from these.", "HSE06 puts the valence top at zone-boundary point k = (0.5, 0.5, 0), so the holes' masses may differ from these.", "The gap of these bands, 1.66 eV, is well under HSE06's, 3.68, but HSE06 can overstate the gaps of such compounds, so either may be the nearer.", "The remaining notes are on the crystal's structure and ground state.", "The magnetic order is undecided, since the lowest states are too close to rank with confidence. The spins lie 7.4 Å or more apart and hardly couple, so they would be paramagnetic at all but the lowest temperatures."], "on_the_method": {"known_error": "We have no test on magnets or on crystals of molecules or on bands as narrow as its electrons' and holes', whose masses depend strongly on the functional, and whose real carriers often hop as small polarons."}}, "run_times": {"this_property": ["r²SCAN+rVV10 single point with band energies, 4 runs (43 atoms, 120 k-points, spin-polarised): from 44 s (bands at 62 k-points) to 4.0 min (bands at 320 k-points) on 16 vCPUs, summing to 9.2 min.", "BoltzTraP2, band interpolation and Boltzmann transport (43 atoms, 4 bands, 62 irreducible k-points): 3 s on 4 vCPUs (AMD EPYC).", "Together these used 2.5 vCPU-hours."]}}